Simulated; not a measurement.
{"formula": "Li2SiF6", "space_group": "P321", "property": "orbital make-up of the electronic states", "method": {"name": "r²SCAN, with Löwdin's projections of the states", "program": "our DFT code", "known_error": "In our tests on 61 crystals, our DFT code and VASP agreed within 0.05 eV on a centre and 1 point on a share nine times in ten, but another choice of orbitals often changes a share by 10 to 60% of itself, and typically moves a centre by 0.1 eV, or by 0.3 for an early metal's d and 0.7 for a metal's p."}, "notes": ["Our DFT code projects the states on free atoms' orbitals, made orthogonal by Löwdin's method, and our own script averages over energy, so counts and shares are approximate.", "A shell's centre is the mean energy of the middle 80% of its filled states, over all its element's atoms, and its marks are the means around their 10% and 90% points. Its count includes its share of the bonds, so a formally empty shell has one too.", "What a shell has below the lowest energy that is counted, as in the 2s bands of N, O and F, is left out, so its count can be short.", "Energies are from the valence-band top, and states are counted down to −12 eV. A shell may have gaps between its marks, so its centre is a mean and needn't be a level. Weight in a distant band can pull a mark far out, and the centre too.", "The shares of the highest filled and the lowest empty state are means over any states that are degenerate with them. Those within 0.3 eV can differ, since a flatter band nearby can outweigh that state.", "The remaining notes are on the crystal's structure and ground state.", "The gap of a halide in r²SCAN is typically 25 to 35% too narrow, by our tests."], "caution": "Some of these results are doubtful; see the notes after them.", "structure": {"cell": {"a": 8.164, "c": 4.505}, "sites": [["Li", "3e", 0.3681, 0, 0], ["Li", "3f", 0.7028, 0, 0.5], ["Si", "1a", 0, 0, 0], ["Si", "2d", "1/3", "2/3", 0.5114], ["F", "6g", 0.0943, 0.197, 0.7869], ["F", "6g", 0.1372, 0.5823, 0.7261], ["F", "6g", 0.2261, 0.4697, 0.2972]], "relaxed_in": "r²SCAN", "starting_structure": "a calculated one from the Materials Project"}, "values": {"filled_shells": {"Si 3p": {"electrons_per_atom": 0.6, "centre_eV": -4.06, "lower_mark_eV": -4.3, "upper_mark_eV": -3.1}, "F 2p": {"electrons_per_atom": 5.7, "centre_eV": -1.88, "lower_mark_eV": -4.4, "upper_mark_eV": -0.2}}, "shares_within_0.3_eV_of_the_valence_band_top_percent": {"F 2p": 100}, "shares_within_0.3_eV_of_the_conduction_band_bottom_percent": {"F 2p": 4, "the rest": 96}, "shares_of_the_highest_filled_state_percent": {"F 2p": 100}, "shares_of_the_lowest_empty_state_percent": {"F 2p": 3, "the rest": 97}}, "ground_state": {"method": "r²SCAN", "program": "our DFT code", "energy_above_hull_meV_per_atom": 0, "magnetic_order": "none"}, "notes_on_the_results": {"notes": ["The rest of the states lies in shells that aren't named, such as most elements' outer s, or in no orbital, as between the atoms. At the conduction-band bottom it is so large that the named shells are a poor description. Most metals' empty p shells aren't projected on, so their neighbours' counts and shares take in part of that weight."]}, "run_times": {"this_property": ["Our DFT code, r²SCAN single point with density of states (27 atoms, 96 k-points, 768-point k-mesh for the density of states): 55 s on 16 vCPUs (AMD EPYC)."]}}